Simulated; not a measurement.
{"formula": "La2Si", "space_group": "C2/m", "property": "orbital make-up of the electronic states", "method": {"name": "r²SCAN, with Löwdin's projections of the states", "program": "our DFT code", "known_error": "In our tests on 61 crystals, our DFT code and VASP agreed within 0.05 eV on a centre and 1 point on a share nine times in ten, but another choice of orbitals often changes a share by 10 to 60% of itself, and typically moves a centre by 0.1 eV, or by 0.3 for an early metal's d and 0.7 for a metal's p."}, "notes": ["Our DFT code projects the states on free atoms' orbitals, made orthogonal by Löwdin's method, and our own script averages over energy, so counts and shares are approximate.", "A shell's centre is the mean energy of the middle 80% of its filled states, over all its element's atoms, and its marks are the means around their 10% and 90% points. Its count includes its share of the bonds, so a formally empty shell has one too.", "Energies are from the Fermi level, and states are counted down to −12 eV, or −17 for La 5d and Si 3p. A shell may have gaps between its marks, so its centre is a mean and needn't be a level. Weight in a distant band can pull a mark far out, and the centre too.", "Densities of states are of both spins, and are converged to about 5%, except beside narrow peaks and in dips. Those at the Fermi level are averaged over about 0.1 eV, so beside a steep edge they take in its tail.", "The rest of the states lies in shells that aren't named, such as most elements' outer s, or in no orbital, as between the atoms. Most metals' empty p shells aren't projected on, so their neighbours' counts and shares take in part of that weight.", "The d shell of La is wide enough to take in part of the neighbours' states, so its weight in the filled states and at the Fermi level can be too high.", "The f shell of La is empty in the free atom, so its count is mixed in from other states, and its weight in the filled states and at the Fermi level depends much on the projection."], "caution": "The crystal's structure or ground state is in some doubt; see the notes after the results.", "values": {"filled_shells": {"La 5d": {"electrons_per_atom": 2.2, "centre_eV": -1.31, "lower_mark_eV": -4.5, "upper_mark_eV": -0.3}, "La 4f": {"electrons_per_atom": 0.1, "centre_eV": -1.09, "lower_mark_eV": -3.5, "upper_mark_eV": -0.2}, "Si 3p": {"electrons_per_atom": 2.9, "centre_eV": -2.13, "lower_mark_eV": -4.2, "upper_mark_eV": -0.8}}, "states_at_the_fermi_level_per_eV_per_atom": 0.33, "mean_states_per_eV_per_atom_in_ranges_from_the_fermi_level": {"−1.5 to 0 eV": 0.94, "−0.3 to 0 eV": 0.74, "0 to 0.3 eV": 0.65, "0 to 1.5 eV": 1.1}, "shares_at_the_fermi_level_percent": {"La 5d": 72, "Si 3p": 8, "La 4f": 6, "the rest": 14}, "states_at_the_fermi_level_per_eV_per_atom_of_its_element": {"La 5d": 0.35, "La 4f": 0.031, "Si 3p": 0.075}}, "structure": {"cell": {"a": 11.888, "b": 4.395, "c": 8.819, "beta": 127.52}, "sites": [["La", "4i", 0.0808, 0, 0.3623], ["La", "4i", 0.3282, 0, 0.9341], ["Si", "4i", 0.3792, 0, 0.3515]], "relaxed_in": "r²SCAN", "starting_structure": "a calculated one from the Alexandria database"}, "ground_state": {"method": "r²SCAN", "program": "our DFT code", "energy_above_hull_meV_per_atom": 35, "magnetic_order": "antiferromagnetic"}, "notes_on_the_results": {"notes": ["Within 1.5 eV of the Fermi level the density of states, per eV and atom and averaged over about 0.1 eV, is highest (1.72) at the upper end of that range. Within 1.5 eV of the Fermi level it is lowest (0.33) at the Fermi level.", "The remaining notes are on the crystal's structure and ground state.", "Another structure of this formula, one from Alexandria in space group P-62m, lies 29 meV per atom below the crystal.", "Only some starts reach its moments, and DFT often gives such a metal moments that the real one lacks, so this one's may not be real."]}, "run_times": {"this_property": ["Our DFT code, r²SCAN single point with density of states, 2 runs (12 atoms, 243 k-points, 1,280-point k-mesh for the density of states, spin-polarised): 8.4 to 11 min each on 16 vCPUs (Intel Xeon)."]}}